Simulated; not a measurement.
{"formula": "K3AcNb2O8", "space_group": "P-3m1", "property": "orbital make-up of the electronic states", "method": {"name": "r²SCAN, with Löwdin's projections of the states", "program": "our DFT code", "known_error": "In our tests on 61 crystals, our DFT code and VASP agreed within 0.05 eV on a centre and 1 point on a share nine times in ten, but another choice of orbitals often changes a share by 10 to 60% of itself, and typically moves a centre by 0.1 eV, or by 0.3 for an early metal's d and 0.7 for a metal's p."}, "notes": ["Our DFT code projects the states on free atoms' orbitals, made orthogonal by Löwdin's method, and our own script averages over energy, so counts and shares are approximate.", "A shell's centre is the mean energy of the middle 80% of its filled states, over all its element's atoms, and its marks are the means around their 10% and 90% points. Its count includes its share of the bonds, so a formally empty shell has one too.", "What a shell has below the lowest energy that is counted, as in the 2s bands of N, O and F, is left out, so its count can be short.", "Energies are from the valence-band top, and states are counted down to −12 eV, or −17 for K 3p. A shell may have gaps between its marks, so its centre is a mean and needn't be a level. Weight in a distant band can pull a mark far out, and the centre too.", "The shares of the highest filled and the lowest empty state are means over any states that are degenerate with them. Those within 0.3 eV can differ, since a flatter band nearby can outweigh that state.", "The d shell of Ac is wide enough to take in part of the neighbours' states, so its weight in the filled states can be too high.", "The f shell of Ac is empty in the free atom, so its count is mixed in from other states, and its weight in the filled states depends much on the projection.", "The values leave out spin–orbit coupling.", "The remaining notes are on the crystal's structure and ground state.", "In a wide-gap oxide of Ti, V, Nb, Ta, Mo or W, the gap in r²SCAN is typically 0 to 15% below the measured edge of absorption, by our tests."], "caution": "Some of these results are doubtful; see the notes after them.", "structure": {"cell": {"a": 6.358, "c": 7.822}, "sites": [["K", "1a", 0, 0, 0], ["K", "2d", "1/3", "2/3", 0.3299], ["Ac", "1b", 0, 0, 0.5], ["Nb", "2d", "1/3", "2/3", 0.7861], ["O", "2d", "1/3", "2/3", 0.0152], ["O", "6i", 0.1759, 0.8241, 0.6961]], "relaxed_in": "r²SCAN", "starting_structure": "a calculated one from the Alexandria database"}, "values": {"filled_shells": {"K 3p": {"electrons_per_atom": 6.0, "centre_eV": -11.78, "lower_mark_eV": -11.9, "upper_mark_eV": -11.7}, "Ac 6d": {"electrons_per_atom": 1.1, "centre_eV": -2.09, "lower_mark_eV": -3.6, "upper_mark_eV": -0.7}, "Ac 5f": {"electrons_per_atom": 0.5, "centre_eV": -1.41, "lower_mark_eV": -4.7, "upper_mark_eV": -0.4}, "Nb 4d": {"electrons_per_atom": 2.7, "centre_eV": -2.43, "lower_mark_eV": -2.9, "upper_mark_eV": -1.8}, "O 2p": {"electrons_per_atom": 4.9, "centre_eV": -1.28, "lower_mark_eV": -2.7, "upper_mark_eV": -0.2}}, "shares_within_0.3_eV_of_the_valence_band_top_percent": {"O 2p": 96, "Nb 4d": 1, "the rest": 2}, "shares_within_0.3_eV_of_the_conduction_band_bottom_percent": {"Ac 6d": 4, "Nb 4d": 3, "O 2p": 2, "the rest": 91}, "shares_of_the_highest_filled_state_percent": {"O 2p": 98, "Nb 4d": 1, "the rest": 2}, "shares_of_the_lowest_empty_state_percent": {"Ac 6d": 2, "O 2p": 1, "the rest": 96}}, "ground_state": {"method": "r²SCAN", "program": "our DFT code", "energy_above_hull_meV_per_atom": 62, "magnetic_order": "none"}, "notes_on_the_results": {"notes": ["The highest energy at which K 3p holds most of the states is −11.61 eV, and the next band begins 0.20 eV above that.", "The rest of the states lies in shells that aren't named, such as most elements' outer s, or in no orbital, as between the atoms. At the conduction-band bottom it is so large that the named shells are a poor description. Most metals' empty p shells aren't projected on, so their neighbours' counts and shares take in part of that weight."]}, "run_times": {"this_property": ["Our DFT code, r²SCAN single point with density of states (14 atoms, 100 k-points, 700-point k-mesh for the density of states): 31 s on 16 vCPUs (Intel Xeon)."]}}